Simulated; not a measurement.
{"formula": "SrCu2Se2", "space_group": "Pnma", "property": "spin–orbit splittings at the band edges", "method": {"name": "r²SCAN with spin–orbit coupling", "program": "dft", "known_error": "In our tests on 11 semiconductors with no atom heavier than tellurium, r²SCAN's split-off energies were typically 5% under the measured ones (in Carrier and Wei, arXiv:cond-mat/0403409), while its gaps are usually too narrow, and its spin splittings have had only one test against measurement (Sakano et al., arXiv:1205.3005)."}, "notes": ["The bands, and so the gap, were made self-consistent with spin–orbit coupling, with no atom moved.", "The crystal has an inversion, which with time reversal keeps every level twofold, so no band's spins are split.", "The remaining notes are on the crystal's structure and ground state.", "r²SCAN puts Cu's and Ag's filled d levels too high, so such a compound's gap is typically 0.6 to 1.1 eV too narrow, and can close."], "caution": "The crystal's structure or ground state is in some doubt; see the notes after the results.", "structure": {"cell": {"a": 9.628, "b": 4.058, "c": 10.447}, "sites": [["Sr", "4c", 0.2481, 0.25, 0.187], ["Cu", "4c", 0.4329, 0.25, 0.4565], ["Cu", "4c", 0.4468, 0.25, 0.909], ["Se", "4c", 0.0206, 0.25, 0.8187], ["Se", "4c", 0.1754, 0.25, 0.472]], "relaxed_in": "r²SCAN", "starting_structure": "a calculated one from the Open Quantum Materials Database"}, "values": {"r²SCAN_gap_without_the_coupling_eV": 0.84, "r²SCAN_gap_with_the_coupling_eV": 0.83, "valence_top_at": "Γ", "conduction_bottom_at": "Γ", "valence_spin_splitting_meV": 0, "valence_spin_splitting_coefficient_α_eV_Å": 0, "conduction_spin_splitting_meV": 0, "conduction_spin_splitting_coefficient_α_eV_Å": 0}, "ground_state": {"method": "r²SCAN", "program": "dft", "energy_above_hull_meV_per_atom": 35, "magnetic_order": "none"}, "notes_on_the_results": {"notes": ["Without the coupling, neither edge is a threefold level that lies clear of the other bands, so no split-off energy is given.", "The remaining notes are on the crystal's structure and ground state.", "Learned potentials relaxed some other structures of this formula and put them higher, and DFT didn't calculate them, so one may still be lower."]}, "run_times": {"this_property": ["r²SCAN+SOC single point with band energies (20 atoms, 40 k-points, with a search for the band edges over many further k-points): 40 s on 16 vCPUs (AMD EPYC)."]}}